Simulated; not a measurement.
{"formula": "La2Pd2Sn", "space_group": "P4/mbm", "property": "relaxed structure and formation energy", "method": {"name": "r²SCAN", "program": "dft", "known_error": "On alloys and other crystals with few anions or none in our tests, it missed measured formation enthalpies by 0.05 eV per atom and volumes by 1.5% on average. Its competing phases and elements may have used any of our builds. Put on one zero, their energies agreed within 0.13 meV per atom in nine of ten, but about one magnetic run in fifty ended in another state."}, "notes": ["A learned potential took the relaxation's first steps, and DFT finished it. No distortion of lower symmetry was looked for, except any that an order of spins or orbitals brings, so the crystal may be unstable against one.", "The values with spin–orbit coupling rest on a further run, with no atom moved. All the others leave it out.", "The hull is built from a list of measured and predicted phases of these elements, in the same method. Most of those were relaxed by a learned potential and then loosely by DFT, which in a few left the potential's cell as it was.", "In our tests the cohesive energies of 22 transition metals missed by 0.4 eV per atom on average, and a compound carries its elements' errors in proportion.", "The states at the Fermi level are averaged over about 0.1 eV.", "The formation energy is relative to double hcp La, fcc Pd (ferromagnetic in r²SCAN, unlike the real metal; the moments lower that metal by about 10 meV per Pd atom) and grey Sn.", "Our list of phases has no other structure of this formula, so none was compared.", "r²SCAN puts grey tin, the reference for Sn, about 0.1 eV per atom too far below white tin, the metal (against the real difference in Mehl et al., arXiv:2010.07168). So a metal's formation energy can be about 0.1 eV too high for each Sn atom, as our fit to measured intermetallics also finds, with a wide scatter. That changes its energy above the hull only where elemental Sn is a competing phase."], "structure": {"cell": {"a": 7.899, "c": 3.972}, "sites": [["La", "4g", 0.1796, 0.6796, 0], ["Pd", "4h", 0.374, 0.874, 0.5], ["Sn", "2b", 0, 0, 0.5]], "relaxed_in": "r²SCAN", "before_relaxation": {"source": "a calculated one from the Open Quantum Materials Database", "space_group": "P4/mbm", "cell": {"a": 7.89, "c": 3.986}, "sites": [["La", "4g", 0.1783, 0.6783, 0], ["Pd", "4h", 0.373, 0.873, 0.5], ["Sn", "2b", 0, 0, 0.5]]}}, "values": {"formation_energy_eV_per_atom": -0.951, "energy_above_hull_meV_per_atom": 0, "cohesive_energy_eV_per_atom": 4.82, "band_gap_eV": 0.0, "states_at_fermi_level_per_eV_per_atom": 0.52, "unenhanced_sommerfeld_coefficient_mJ_per_K2_per_mol_of_atoms": 1.22, "density_g_per_cm3": 8.17, "volume_Å3_per_atom": 24.78, "magnetic_order": "none", "formation_energy_with_spin_orbit_eV_per_atom": -0.949, "band_gap_with_spin_orbit_eV": 0.0, "states_at_fermi_level_with_spin_orbit_per_eV_per_atom": 0.52, "dimensions_of_bonding": 3, "is_polar": false, "nearest_neighbours_Å": {"Pd–Pd": 2.82, "La–Pd": 2.94, "Pd–Sn": 3.12}, "neighbours": {"La": "6 Pd (2 at 2.94 and 4 at 3.15 Å) and 4 Sn at 3.52 Å", "Pd": "1 Pd at 2.82 Å, 6 La (2 at 2.94 and 4 at 3.15 Å) and 2 Sn at 3.12 Å", "Sn": "4 Pd at 3.12 Å and 8 La at 3.52 Å"}, "shortest_distances_of_other_pairs_Å": {"La–La": 3.97, "Sn–Sn": 3.97}, "lowest_mixture_of_other_formulas": [{"formula": "La3Pd5", "space_group": "Fdd2", "share_of_atoms": 0.4, "formation_energy_eV_per_atom": -0.879, "structure_is_by_analogy": true}, {"formula": "LaPdSn", "space_group": "P-62m", "share_of_atoms": 0.3, "formation_energy_eV_per_atom": -0.985, "structure_is_from": "the Materials Project"}, {"formula": "La3PdSn2", "space_group": "Pnma", "share_of_atoms": 0.3, "formation_energy_eV_per_atom": -0.939, "structure_is_from": "Alexandria"}], "energy_above_that_mixture_meV_per_atom": -22}, "notes_on_the_results": {"notes": ["The relaxed crystal is itself among the listed phases, one built by analogy with a form of Ce₂Pd₂Sn.", "No lower state came from starting with parallel or opposed spins."]}, "run_times": {"relaxation_and_ground_state": ["The learned potential PET-MAD, first guess at the structure, which DFT may not use (10 atoms): 12 s on 4 vCPUs (AMD EPYC).", "r²SCAN single point, 9 runs (10 atoms): from 13 s (192 k-points, light settings) to 49 s (160 k-points, spin-polarised, light settings) on 4 vCPUs (AMD EPYC), summing to 3.6 min.", "r²SCAN single point, 3 runs (20 atoms, 96 k-points, spin-polarised, light settings): 14 to 21 s each on 16 vCPUs (AMD EPYC), summing to 53 s.", "r²SCAN relaxation (10 atoms, 160 k-points, 5 steps): 10 s on 16 vCPUs (AMD EPYC).", "r²SCAN single point with band energies (10 atoms, 180 k-points, bands at 109 k-points): 14 s on 16 vCPUs (AMD EPYC).", "r²SCAN single point with density of states (10 atoms, 108 k-points, 864-point k-mesh for the density of states): 37 s on 4 vCPUs (AMD EPYC).", "r²SCAN+SOC single point with density of states (10 atoms, 108 k-points, 864-point k-mesh for the density of states): 36 s on 16 vCPUs (AMD EPYC).", "Together these used 48 vCPU-minutes."]}}